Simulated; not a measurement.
{"formula": "SrAgScSe3", "space_group": "P2_1/m", "property": "relaxed structure and formation energy", "method": {"name": "r²SCAN", "program": "dft", "known_error": "On compounds other than oxides and halides in our tests, it missed measured formation enthalpies by 0.06 eV per atom and volumes by 1.6% on average. Its competing phases and elements may have used any of our builds. Put on one zero, their energies agreed within 0.13 meV per atom in nine of ten, but about one magnetic run in fifty ended in another state."}, "notes": ["A learned potential took the relaxation's first steps, and DFT finished it. No distortion of lower symmetry was looked for, except any that an order of spins or orbitals brings, so the crystal may be unstable against one.", "The hull is built from a list of measured and predicted phases of these elements, in the same method. Most of those were relaxed by a learned potential and then loosely by DFT, which in a few left the potential's cell as it was.", "In our tests the cohesive energies of 22 transition metals missed by 0.4 eV per atom on average, and a compound carries its elements' errors in proportion.", "A label such as Se1 counts that element's sites, in the structure's order.", "Our list of phases has no other structure of this formula, so none was compared.", "r²SCAN puts Cu's and Ag's filled d levels too high, so such a compound's gap is typically 0.6 to 1.1 eV too narrow, and can close."], "structure": {"cell": {"a": 8.125, "b": 4.069, "c": 9.232, "beta": 105.75}, "sites": [["Ag", "2e", 0.0919, 0.25, 0.089], ["Sr", "2e", 0.212, 0.25, 0.7521], ["Sc", "2e", 0.6774, 0.25, 0.6604], ["Se", "2e", 0.1021, 0.25, 0.3728], ["Se", "2e", 0.5551, 0.25, 0.3545], ["Se", "2e", 0.7231, 0.25, 0.9675]], "relaxed_in": "r²SCAN", "before_relaxation": {"source": "a calculated one from the Alexandria database", "space_group": "P2_1/m", "cell": {"a": 8.106, "b": 4.084, "c": 9.323, "beta": 105.73}, "sites": [["Ag", "2e", 0.0936, 0.25, 0.0924], ["Sr", "2e", 0.214, 0.25, 0.7554], ["Sc", "2e", 0.6788, 0.25, 0.6604], ["Se", "2e", 0.0997, 0.25, 0.3738], ["Se", "2e", 0.5558, 0.25, 0.3559], ["Se", "2e", 0.7199, 0.25, 0.9657]]}}, "values": {"formation_energy_eV_per_atom": -1.639, "energy_above_hull_meV_per_atom": 18, "cohesive_energy_eV_per_atom": 4.35, "band_gap_eV": 0.91, "gap_is_direct": false, "least_direct_gap_eV": 1.02, "density_g_per_cm3": 5.4, "volume_Å3_per_atom": 24.48, "magnetic_order": "none", "dimensions_of_bonding": 3, "is_polar": false, "nearest_neighbours_Å": {"Ag–Se": 2.6, "Sc–Se": 2.73, "Sr–Se": 3.11}, "neighbours": {"Ag": "4 Se (1 at 2.60, 2 at 2.66 and 1 at 2.90 Å), 2 Ag at 2.78 Å and 2 Sc at 3.26 Å", "Sr": "7 Se (2 at 3.11, 4 at 3.22 and 1 at 3.37 Å)", "Sc": "6 Se at 2.73 to 2.78 Å and 2 Ag at 3.26 Å [ScSe₆ octahedron, angles 84 to 102°]", "Se1": "1 Ag at 2.60 Å, 2 Sc at 2.78 Å and 3 Sr (2 at 3.22 and 1 at 3.37 Å)", "Se2": "3 Sc (1 at 2.73 and 2 at 2.75 Å) and 2 Sr at 3.11 Å", "Se3": "3 Ag (2 at 2.66 and 1 at 2.90 Å), 1 Sc at 2.76 Å and 2 Sr at 3.22 Å"}, "shortest_distances_of_other_pairs_Å": {"Ag–Sr": 3.5}, "lowest_mixture_of_other_formulas": [{"formula": "SrSc2Se4", "space_group": "Pnma", "share_of_atoms": 0.583, "formation_energy_eV_per_atom": -2.106, "structure_is_by_analogy": true}, {"formula": "Ag2Se", "space_group": "P2_12_12_1", "share_of_atoms": 0.25, "formation_energy_eV_per_atom": -0.132, "structure_is_from": "the Materials Project"}, {"formula": "SrSe", "space_group": "Fm-3m", "share_of_atoms": 0.167, "formation_energy_eV_per_atom": -2.376, "structure_is_from": "the Materials Project"}], "energy_above_that_mixture_meV_per_atom": 18}, "notes_on_the_results": {"notes": ["Through its 4 Se, Ag shares edges with 2 Ag, 3 Sr and 2 Sc, and corners with 2 Ag (Ag–Se–Ag 100°), 3 Sr and 1 Sc. Through its 7 Se, Sr shares faces with 2 Sr, edges with 3 Ag, 2 Sr and 4 Sc, and corners with 3 Ag and 6 Sc. Through its 6 Se, Sc shares edges with 2 Ag, 4 Sr and 4 Sc, and corners with 1 Ag and 6 Sr.", "The formation energy is relative to fcc Ag, fcc Sr (ferromagnetic in r²SCAN, unlike the real metal; the moments lower that metal by about 8 meV per Sr atom), hcp Sc (ferromagnetic in r²SCAN, unlike the real metal; the moments lower that metal by about 40 meV per Sc atom) and trigonal Se.", "No moments survive from a start with parallel spins.", "The band gap is indirect, from Γ to the zone-boundary point k = (0, 0, 0.5). The least direct gap lies at a point near k = (0, 0, 0.25). Here k is in the reciprocal axes of the conventional cell."]}, "run_times": {"relaxation_and_ground_state": ["The learned potential PET-MAD, first guess at the structure, which DFT may not use (12 atoms): 13 s on 4 vCPUs (AMD EPYC).", "r²SCAN single point, 3 runs (12 atoms): from 21 s (36 k-points, spin-polarised) to 29 s (144 k-points) on 4 vCPUs (AMD EPYC), summing to 74 s.", "r²SCAN relaxation (12 atoms, 72 k-points, 6 steps): 15 s on 16 vCPUs (AMD EPYC).", "r²SCAN single point with band energies (12 atoms, 80 k-points, bands at 142 k-points): 19 s on 16 vCPUs (AMD EPYC).", "r²SCAN single point with band energies, 2 runs (12 atoms, 80 k-points): 14 s (bands at 10 k-points) and 22 s (bands at 30 k-points) on 4 vCPUs (AMD EPYC).", "Together these used 17 vCPU-minutes."]}}